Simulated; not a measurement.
{"title": "On fluorinated α-Al₂O₃(0001), with 15.3 F per nm², one Al atom takes 1 HCOO in exchange for the surface's halide", "sort": "ligand exchange", "process": "A model of a step in thermal atomic layer etching. Materials and reagents are varied systematically, so this pair needn't be a known or workable etch.", "surface": "fluorinated α-Al₂O₃(0001), with 15.3 F per nm². The reacting atom is one of the top Al atoms, chosen for its bonds to F. It starts with 3 O and 3 F as neighbours, of which no F is terminal.", "notation": "Each energy is that of its equation's right side less the left, so it's negative where energy is released. What isn't in square brackets is a gas.", "series": [{"series": "On fluorides and fluorinated surfaces, a metal atom takes 1 HCOO in exchange for the surface's halide", "what_changes": "the surface", "here": "fluorinated α-Al₂O₃(0001), with 15.3 F per nm²"}, {"series": "On surfaces of Al₂O₃ that end in a halide, a metal atom takes 1 HCOO in exchange for the surface's halide", "what_changes": "the face or the site", "here": "fluorinated α-Al₂O₃(0001), with 15.3 F per nm²"}, {"series": "On fluorinated α-Al₂O₃(0001), with 15.3 F per nm², one Al atom takes 1 of an anionic ligand in exchange for the surface's halide", "what_changes": "the ligand", "here": "HCOO"}, {"series": "On fluorinated α-Al₂O₃(0001), with 15.3 F per nm², one Al atom takes one HCOO after another", "what_changes": "their number", "here": 1}], "method": {"slab": "The slab was cut from the bulk crystal, with 4 Al–O₃–Al layers, of which the lowest is held. Each outer Al and its three O were replaced by three F. Its back has the same ending, which is held too. For this record DFT relaxed all but the 28 held atoms of the slab's 126 (Al₄₂O₄₂F₄₂), in a periodic cell of 12.58 by 12.58 Å at 120° (1.37 nm²) that is 25 Å high.", "dft": "Plane-wave PAW DFT in our DFT code, with a cutoff of 570 eV (around which the plane waves fade out), the Γ point alone, Gaussian smearing of 0.02 eV and a dipole correction. Each gas is one molecule in a box, at the same cutoff. Structures were converged on r²SCAN+rVV10's own forces, to 0.03 eV/Å unless a doubt says otherwise, by our optimiser, in which a learned potential only chooses the next point. Each energy is then a single point with a search for lower electronic states, magnetic ones included. The values in HSE06-D3(BJ), rev-vdW-DF2, RPBE and ωB97M-V are such single points on r²SCAN+rVV10's structures, and not those methods' own minima or saddles. RPBE has no dispersion term, so can put a state that dispersion binds, as it does a large adsorbed molecule, far too high.", "search": "Each changed surface was searched with the potential PET-MAD-S 1.6, learned from r²SCAN without spin, with D3(BJ) added, in 144 to 480 relaxations from random starts, short hot dynamics, ligands placed anew and hops of anions. Only forms in which every ligand is whole and bonded to the reacting atom, and no other metal atom has moved by over 1.6 Å, were counted. Those counts include a deeper search, from new starts and with more moves of anions, for the surface without its Al atom and 3 F. The vacancy was also searched without the limit on moves, which gained 0.1 eV at most. Molecules' shapes and spins were searched with the learned potential OrbMol-v2. DFT relaxed the lowest one or few of each, and its own lowest is given. A lower form may exist."}, "known_errors": ["This sort missed our check against the temperatures at which chlorosilanes and TiCl₄ begin to etch fluoride powders, which tests only an order. Over 17 cases, the energy of an atom's whole removal from one flat face in r²SCAN+rVV10 put 28 of 38 like pairs (74%) in the measured order, where the mark was 75% and chance gives 50%. Those cases rest on seven slabs, and no other ligand or sort of surface was tested.", "A search with twice the effort and another seed led DFT to a form of one of the changed surfaces over 0.1 eV lower in 11 of 46 repeated cases (by up to 1.33 eV). Those repeats were made without any deeper search. On halides, slabs with 1.5 to 2.1 times the atoms changed 12 cases' energies by 0.076 eV on average (2.1% of their mean size), and by at most 0.22. VASP, on the same structures and where it found the same total moments, changed 26 cases' energies by 0.035 eV on average (1.3% of their mean size), and by at most 0.18. A finer k-mesh changed 24 cases' energies by 0.007 eV on average (0.2% of their mean size), and by at most 0.08.", "With two or more ligands on the atom, one search alone can miss a far lower form. ", "Molecules and crystals passed our check of the changes between like cases, against measured or tabulated enthalpies, which include the vibrations that these energies lack. r²SCAN+rVV10's mean errors, with their shares of the enthalpies' mean size, were 0.17 eV (5%) for 19 sublimations of halides, 0.10 eV (9%) for 13 gaseous dimers and adducts, 0.31 eV (33%) for 9 gas reactions that each exchange two to four F for Cl (half of it from InF₃ alone) and 0.33 eV (35%) for 4 reactions that form gaseous acetylacetonates. In the first two groups its values mostly lie above the enthalpies. On r²SCAN+rVV10's structures the four shares were 4, 8, 50 and 52% in HSE06-D3(BJ); 11, 10, 39 and 46% in rev-vdW-DF2; 43, 42, 41 and 53% in RPBE; 4, 5, 35 and 24% in ωB97M-V.", "Energies are electronic ones, extrapolated to no smearing, with no zero-point, thermal or entropy terms and no spin–orbit coupling. They hold for this slab and coverage, and the slab's size wasn't varied for this case.", "These are differences between minima. No barrier was calculated, nor any decomposition of the ligands, and each gas is the one written molecule, though some would condense or form larger ones."], "doubts": ["Its metal atoms are sixfold, under a closed layer of bridging F, so it's probably far less reactive than a rough fluorinated surface."], "values": [{"quantity": "energy to take up the last ligand from its acid", "definition": "[the starting surface] + HCOOH → [the surface with 1 HCOO on its Al atom and 1 F fewer] + HF", "eV": {"r²SCAN+rVV10": 0.62, "HSE06-D3(BJ)": 0.54, "rev-vdW-DF2": 0.61, "RPBE": 0.95, "ωB97M-V": 0.54}, "agreement": "The 4 methods with dispersion agree on the sign, and span 0.08 eV, or 13% of r²SCAN+rVV10's value. RPBE, without dispersion, has the same sign as r²SCAN+rVV10."}, {"quantity": "energy for the atom to leave with its ligands", "definition": "[the surface with 1 HCOO on its Al atom and 1 F fewer] → [the surface without its Al atom and 3 F] + AlF₂(HCOO)", "eV": {"r²SCAN+rVV10": 3.88, "HSE06-D3(BJ)": 3.72, "rev-vdW-DF2": 3.13, "RPBE": 1.33, "ωB97M-V": 3.79}, "agreement": "The 4 methods with dispersion agree on the sign, and span 0.75 eV, or 19% of r²SCAN+rVV10's value. RPBE, without dispersion, has the same sign as r²SCAN+rVV10."}, {"quantity": "energy for the atom to leave as its plain halide", "definition": "[the starting surface] → [the surface without its Al atom and 3 F] + AlF₃", "eV": {"r²SCAN+rVV10": 4.86, "HSE06-D3(BJ)": 4.6, "rev-vdW-DF2": 4.01, "RPBE": 2.45, "ωB97M-V": 4.67}, "agreement": "The 4 methods with dispersion agree on the sign, and span 0.85 eV, or 17% of r²SCAN+rVV10's value. RPBE, without dispersion, has the same sign as r²SCAN+rVV10."}, {"quantity": "energy of the whole removal from this site", "definition": "[the starting surface] + HCOOH → [the surface without its Al atom and 3 F] + AlF₂(HCOO) + HF", "eV": {"r²SCAN+rVV10": 4.5, "HSE06-D3(BJ)": 4.26, "rev-vdW-DF2": 3.75, "RPBE": 2.28, "ωB97M-V": 4.33}, "agreement": "The 4 methods with dispersion agree on the sign, and span 0.75 eV, or 17% of r²SCAN+rVV10's value. RPBE, without dispersion, has the same sign as r²SCAN+rVV10."}], "states": {"about": "All of these are r²SCAN+rVV10's, unless a key names another method. An atom's number is its place in the cell, and a bonded neighbour is any atom within about 1.3 times the sum of the covalent radii. A slab's gap and edges are those of the whole thin slab at its k-points, surface states and underside included, so they aren't the material's own. Where a molecule has no bound empty level, its LUMO is a state of its box. The dipole is the whole cell's, and is positive where its positive end is on top. Numbers differ from state to state. Positions are those of the reacting atom, its ligands and their bonded neighbours, or of the atoms around a vacancy, with the vacuum along +z.", "each": [{"state": "the starting surface", "formula": "Al₄₂O₄₂F₄₂", "bonded_neighbours_Å": {"Al104": "F113 1.76, F116 1.76, F120 1.76, O79 1.92, O74 1.92, O73 1.92"}, "bonds_that_tie_it_to_the_surface_Å": {"Al104": [1.76, 1.76, 1.76, 1.92, 1.92, 1.92]}, "bader_charges_e": {"Al104": 2.62}, "gap_eV": {"r²SCAN+rVV10": 7.71, "HSE06-D3(BJ)": 8.7}, "band_edges_from_the_vacuum_eV": {"r²SCAN+rVV10": {"highest_filled": -9.32, "lowest_empty": -1.61}, "HSE06-D3(BJ)": {"highest_filled": -10.19, "lowest_empty": -1.5}}, "dipole_e_Å": -0.04, "positions_Å": "O73 1.11 0.96 10.24; O74 0.28 -1.44 10.24; O79 -1.39 0.48 10.24; Al104 0.00 0.00 11.48; F113 1.52 -0.31 12.31; F116 -1.03 -1.15 12.31; F120 -0.49 1.47 12.31"}, {"state": "the surface with 1 HCOO on its Al atom and 1 F fewer", "formula": "Al₄₂CHO₄₄F₄₁", "other_starts_relaxed_by_dft_lie_higher_by_eV": [0.0, 0.07], "bonded_neighbours_Å": {"Al104": "F119 1.76, F113 1.76, O128 1.82, O73 1.92, O79 1.93, O74 1.94"}, "bonds_that_tie_it_to_the_surface_Å": {"Al104": [1.76, 1.76, 1.92, 1.93, 1.94]}, "ligands'_bonds_to_metal_atoms_Å": ["HCOO: O128–Al96 1.90, O128–Al104 1.82"], "rise_from_its_starting_place_Å": 0.03, "bader_charges_e": {"Al104": 2.61, "O126": -1.18, "O128": -1.45, "sum over the ligands": -0.85}, "gap_eV": {"r²SCAN+rVV10": 5.87, "HSE06-D3(BJ)": 7.33}, "band_edges_from_the_vacuum_eV": {"r²SCAN+rVV10": {"highest_filled": -7.96, "lowest_empty": -2.09}, "HSE06-D3(BJ)": {"highest_filled": -8.9, "lowest_empty": -1.57}}, "dipole_e_Å": -0.12, "positions_Å": "O73 1.12 0.96 10.24; O74 0.27 -1.44 10.27; O79 -1.38 0.48 10.25; Al96 -0.90 -2.60 11.17; Al104 0.01 0.03 11.50; F113 1.54 -0.30 12.31; F119 -0.46 1.53 12.28; O126 -0.76 -0.31 14.46; C127 -1.22 -1.15 13.76; O128 -1.04 -1.15 12.40; H129 -1.82 -2.01 14.08"}, {"state": "HCOOH", "formula": "CH₂O₂", "bonded_neighbours_Å": {"H1": "O2 0.97"}, "bader_charges_e": {"H1": 0.59, "O4": -1.21}}, {"state": "HF", "formula": "HF", "bonded_neighbours_Å": {"H1": "F2 0.92"}, "bader_charges_e": {"H1": 0.72, "F2": -0.72}}, {"state": "the surface without its Al atom and 3 F", "formula": "Al₄₁O₄₂F₃₉", "bonded_neighbours_Å": {"O74": "Al96 1.75, Al70 1.79, Al62 1.88", "O79": "Al92 1.75, Al69 1.79, Al62 1.88", "O73": "Al95 1.75, Al67 1.79, Al62 1.88", "Al96": "O74 1.75, O78 1.82, O83 1.86, F112 1.85, F118 1.86", "Al92": "O79 1.75, O76 1.82, O82 1.86, F106 1.85, F116 1.86", "Al95": "O73 1.75, O81 1.82, O88 1.86, F115 1.85, F111 1.86", "F116": "Al103 1.78, Al92 1.86", "F111": "Al99 1.78, Al95 1.86"}, "gap_eV": {"r²SCAN+rVV10": 6.72, "HSE06-D3(BJ)": 7.78}, "dipole_e_Å": 0.28, "positions_Å": "O73 7.45 11.89 10.23; O74 6.58 9.39 10.23; O79 4.84 11.39 10.23; Al92 4.46 12.93 10.98; Al95 8.96 11.46 10.98; Al96 5.44 8.29 10.98; F111 8.82 12.80 12.26; F116 3.37 12.13 12.26"}, {"state": "AlF₂(HCOO)", "formula": "AlCHO₂F₂", "bonded_neighbours_Å": {"Al1": "F3 1.63, F2 1.63, O4 1.88, O6 1.88, C5 2.19"}, "bader_charges_e": {"Al1": 2.59, "F2": -0.87, "F3": -0.87, "O4": -1.32, "O6": -1.32}, "homo_lumo_gap_eV": {"r²SCAN+rVV10": 6.62, "HSE06-D3(BJ)": 7.98}, "positions_Å": "Al1 8.51 8.98 8.03; F2 8.65 9.88 9.39; F3 9.16 9.49 6.62; O4 8.69 7.13 8.33; C5 7.44 7.07 8.10; O6 6.84 8.15 7.84; H7 6.91 6.11 8.14"}, {"state": "AlF₃", "formula": "AlF₃", "bonded_neighbours_Å": {"Al1": "F4 1.63, F3 1.63, F2 1.63"}, "bader_charges_e": {"Al1": 2.6, "F4": -0.87}}]}, "run_times": ["r²SCAN+rVV10 relaxation in our DFT code, with the learned potential PET-MAD choosing the steps, 6 runs (122 to 129 atoms): 31 to 124 s each on 16 vCPUs (AMD EPYC, Intel Xeon).", "r²SCAN+rVV10 single point in our DFT code, with a search for lower electronic states, 6 runs (122 to 129 atoms): 44 to 105 s each on 16 vCPUs (AMD EPYC, Intel Xeon).", "search for low forms with the learned potential PET-MAD and D3(BJ), 5 runs (122 to 129 atoms): 1,407 to 4,270 s each on 16 vCPUs (AMD EPYC, Intel Xeon).", "search for low forms with the learned potential PET-MAD and D3(BJ) (126 atoms): 1,660 s on 32 vCPUs (Intel Xeon).", "rev-vdW-DF2 single point in our DFT code, with a search for lower electronic states, 4 runs (122 to 129 atoms): 33 to 85 s each on 16 vCPUs (AMD EPYC, Intel Xeon).", "RPBE single point in our DFT code, with a search for lower electronic states, 4 runs (122 to 129 atoms): 27 to 49 s each on 16 vCPUs (AMD EPYC).", "HSE06-D3(BJ) single point in our DFT code, with a search for lower electronic states, 3 runs (122 to 126 atoms): 11 to 13 s each on one H200.", "ωB97M-V single point in our DFT code, with a search for lower electronic states, 3 runs (122 to 126 atoms): 25 to 26 s each on one H200.", "HSE06-D3(BJ) single point in our DFT code, with a search for lower electronic states (129 atoms): 269 s on 16 vCPUs (Intel Xeon).", "ωB97M-V single point in our DFT code, with a search for lower electronic states (129 atoms): 2,222 s on 16 vCPUs (Intel Xeon).", "search for a molecule's low forms with the learned potential OrbMol-v2, 4 runs (2 to 7 atoms): 11 to 21 s each on 8 vCPUs (AMD EPYC).", "r²SCAN+rVV10 relaxation of a molecule in our DFT code, with the learned potential OrbMol-v2 choosing the steps, 4 runs (2 to 7 atoms): 12 to 19 s each on 16 vCPUs (AMD EPYC).", "r²SCAN+rVV10 single point of a molecule in our DFT code, with a search for lower electronic states, 4 runs (2 to 7 atoms): 29 to 40 s each on 8 vCPUs (AMD EPYC).", "rev-vdW-DF2 single point of a molecule in our DFT code, with a search for lower electronic states, 4 runs (2 to 7 atoms): 18 to 24 s each on 8 vCPUs (AMD EPYC).", "RPBE single point of a molecule in our DFT code, with a search for lower electronic states, 4 runs (2 to 7 atoms): 9 to 13 s each on 8 vCPUs (AMD EPYC).", "HSE06-D3(BJ) single point of a molecule in our DFT code, with a search for lower electronic states, 4 runs (2 to 7 atoms): 19 to 30 s each on 8 vCPUs (AMD EPYC).", "ωB97M-V single point of a molecule in our DFT code, with a search for lower electronic states, 3 runs (2 to 5 atoms): 63 to 72 s each on 8 vCPUs (AMD EPYC).", "a run of our DFT code that needed more memory (7 atoms): 38 s on 8 vCPUs (AMD EPYC).", "ωB97M-V single point of a molecule in our DFT code, with a search for lower electronic states (7 atoms): 19 s on one H200."]}